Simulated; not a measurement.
{"formula": "KSrPuBr6", "space_group": "P-31c", "property": "magnetic ground state among collinear orders", "method": {"name": "r²SCAN+U (U = 1 eV on Pu)", "program": "dft", "known_error": "Our tests don't give its error for the magnetic order of a compound of Np or Pu, and it can choose the wrong order, or give one to a crystal that really has none."}, "notes": ["The moments are spins alone, and a site's is that within a sphere whose radius is about 0.4 of its atom's shortest bond.", "The values with spin–orbit coupling rest on a further run, with no atom moved and the spins started along c. All the others leave it out. A small change in an actinide's spin doesn't show that the coupling matters little.", "The moments on plutonium are the spins alone, without the orbital moment, which opposes the spin and is usually as large or larger. The real moments on plutonium, and their order, may be quite different, or they may vanish. With five 5f electrons plutonium's real moment is about 1 μB at most, and with six it is zero, so a larger spin here doesn't mean a larger real moment.", "With spin–orbit coupling a gap in r²SCAN+U is usually too narrow, so it needn't be nearer the real one than the gap without."], "caution": "Some of these results are doubtful; see the notes after them.", "values": {"magnetic_order": "ferromagnetic", "kind_of_order_is_decided_in_this_method": false, "net_moment_μB_per_formula_unit": 5.0, "magnetisation_T": 0.16, "site_moments_μB": {"Pu": 4.81}, "with_spin_orbit": {"sizes_of_spin_moments_μB": {"Pu": 4.65}, "net_spin_moment_μB_per_formula_unit": 4.86}, "without_it_on_the_same_k_points": {"sizes_of_spin_moments_μB": {"Pu": 4.81}, "net_spin_moment_μB_per_formula_unit": 5.0}}, "structure": {"cell": {"a": 7.738, "c": 13.742}, "sites": [["K", "2b", 0, 0, 0], ["Sr", "2c", "1/3", "2/3", 0.25], ["Pu", "2d", "2/3", "1/3", 0.25], ["Br", "12i", 0.0157, 0.3685, 0.6309]], "relaxed_in": "r²SCAN+U (U = 1 eV on Pu)", "starting_structure": "a calculated one from the Alexandria database"}, "ground_state": {"method": "r²SCAN+U", "program": "dft", "energy_above_hull_meV_per_atom": 20}, "notes_on_the_results": {"notes": ["The magnetic order is undecided, since the lowest states are too close to rank with confidence. One of them has opposed spins and no net moment, and the values are for another. The spins lie 7.7 Å or more apart and hardly couple, so they would be paramagnetic at all but the lowest temperatures.", "This is the lowest state found from nine collinear starts. With the full k-points, and relaxed only where that promised a gain, the best other state, in which the share of Pu–Pu pairs that are opposed is none at 7.73 Å and all at 8.19 Å, lies within 0.1 meV per Pu of it.", "An order of the f orbitals strains the crystal by up to 0.3% and shifts atoms by up to 0.01 Å, which is averaged out in the structure that is given.", "The electrons with a U may settle in several states, and this is the lowest that a search found in this cell. The orbitals with a U have less symmetry than the starting structure, and the atoms were free to follow. A run that starts from free atoms' orbitals, with high parallel spins, ends instead in a metal. That lies 56 meV per atom above the lowest state that a search of the orbitals finds, with both on a starting guess that a learned potential had relaxed and DFT hadn't."]}}